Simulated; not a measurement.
{"formula": "Np2Se5", "space_group": "P4_2/nmc", "property": "Raman spectrum", "method": {"name": "harmonic modes at Γ, from force constants by displacements in r²SCAN", "program": "The DFT code, with our own scripts for the modes and their symmetries", "known_error": "In our tests on 8 metals, half of 23 measured Raman lines were met within 2.1%, but three were 13 to 15% off."}, "notes": ["Only a few kinds of bond are examined in naming a mode's motion, so it may also stretch others.", "The lines' areas aren't calculated.", "Scattering by magnons is left out.", "The k-points can move a metal's low modes far: in our tests a denser mesh raised one by half in one metal, and made a large imaginary one real in another.", "The vibrations are calculated without spin–orbit coupling, which can shift them with such heavy atoms.", "We haven't tested the vibrations of any compound of Np, Pu, Am or Cm against measurement.", "The remaining notes are on the crystal's structure and ground state.", "A partly filled 5f shell has several states in r²SCAN, and a calculation can end in one that is up to 0.1 eV per atom above the lowest, with another gap and another ranking of the magnetic orders.", "The ground state's moments on neptunium are the spins alone, without the orbital moments that spin–orbit coupling brings. The real moments on neptunium, and their order, may be quite different, or they may vanish.", "r²SCAN puts the filled 5f levels of neptunium too high and the empty ones too low, which can close a gap, and then makes its magnetic order unreliable.", "r²SCAN can give a metal moments that are too large, or that the real one lacks, and can choose the wrong order."], "caution": "Some of these results are doubtful; see the notes after them.", "structure": {"origin_choice": 2, "cell": {"a": 5.489, "c": 10.925}, "sites": [["Np", "4d", 0.25, 0.25, 0.1493], ["Se", "2a", 0.75, 0.25, 0.75], ["Se", "8g", 0.25, 0.508, 0.8969]], "relaxed_in": "r²SCAN", "starting_structure": "a measured one from the Crystallography Open Database"}, "values": {"lines_allowed_by_symmetry": 14, "strongest_line_cm-1": null, "strongest_line_percent_of_area": null, "strongest_line_efficiency_1e-9_per_cm_per_sr": null, "total_efficiency_1e-9_per_cm_per_sr": null, "lines": [{"frequency_cm-1": 40, "symmetry": "Eg", "kinetic_energy_and_motion": "Np 63%, Se 37%"}, {"frequency_cm-1": 66, "symmetry": "Eg", "kinetic_energy_and_motion": "Np 89%"}, {"frequency_cm-1": 68, "symmetry": "B1g", "kinetic_energy_and_motion": "Np 51%, Se 49%"}, {"frequency_cm-1": 72, "symmetry": "A1g", "kinetic_energy_and_motion": "Np 88%"}, {"frequency_cm-1": 83, "symmetry": "Eg", "kinetic_energy_and_motion": "Se 76%, Np 24%"}, {"frequency_cm-1": 109, "symmetry": "B1g", "kinetic_energy_and_motion": "Se 52%, Np 48%"}, {"frequency_cm-1": 129, "symmetry": "B1g", "kinetic_energy_and_motion": "Se 99%"}, {"frequency_cm-1": 132, "symmetry": "Eg", "kinetic_energy_and_motion": "Se 85%"}, {"frequency_cm-1": 142, "symmetry": "A1g", "kinetic_energy_and_motion": "Se 88%"}, {"frequency_cm-1": 153, "symmetry": "B2g", "kinetic_energy_and_motion": "Se 100%"}, {"frequency_cm-1": 154, "symmetry": "Eg", "kinetic_energy_and_motion": "Se 98%"}, {"frequency_cm-1": 162, "symmetry": "B1g", "kinetic_energy_and_motion": "Se 100%; stretches Se–Se"}, {"frequency_cm-1": 166, "symmetry": "A1g", "kinetic_energy_and_motion": "Se 100%; stretches Se–Se"}, {"frequency_cm-1": 173, "symmetry": "Eg", "kinetic_energy_and_motion": "Se 93%"}], "optical_modes_by_where_symmetry_allows_them": {"Raman": "3A1g + 4B1g + B2g + 6Eg", "infrared": "3A2u + 5Eu", "neither Raman nor infrared": "A1u + A2g + B1u + 3B2u"}}, "ground_state": {"method": "r²SCAN", "program": "dft", "energy_above_hull_meV_per_atom": 13, "magnetic_order": "ferromagnetic", "kind_of_order_is_decided_in_this_method": false}, "notes_on_the_results": {"notes": ["In r²SCAN the crystal has no gap, so any laser would be in resonance.", "A separate calculation of its harmonic spectrum, by frozen waves, found no imaginary mode at its own wavevectors.", "The remaining notes are on the crystal's structure and ground state.", "The magnetic order is undecided, since the states that were compared may fill their orbitals differently."]}, "run_times": {"this_property": ["r²SCAN finite-difference Γ-point phonons with their ground state (14 atoms, 294 k-points, spin-polarised): 63 min on 16 vCPUs (Intel Xeon)."]}}